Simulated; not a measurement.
{"film": "amorphous Ga–Zn oxide (Ga:Zn = 1:5)", "defect": "one added H", "method": "Plane-wave PAW DFT in VASP 6.6.1, with the potentials In_d, Ga_d_GW, Zn, O and H, at 450 eV, in a periodic amorphous cell of about 72 metal atoms, made self-consistent at the one k-point (¼, ¼, ¼). Each run begins with a rough one in PBEsol, which in a charged cell gives a BRMIX warning, as it starts from neutral atoms. Every run is a single point at a structure that r²SCAN relaxed in our DFT code, in a cell that a learned potential had quenched. A defect's structure is a minimum from a search about one site. It needn't be the lowest there, nor its charge the stable one. The cell has one defect for about 100 O, and a uniform background cancels any charge. Its O are matched to the perfect film's by the least movement, which also names any vacant site, and a distance from the defect is from the nearest of that site and its H. r²SCAN and LAK are meta-GGAs, and HSE06 is a screened hybrid. A shift is a core electron's binding energy, as XPS sees it, less its element's mean in the perfect cell. An initial-state shift has no hole, and is that of the depth of r²SCAN's 1s level, for the metals too. A shift with the hole comes from the cost in total energy of taking an electron from one atom's O 1s, In 3d, Ga 2p or Zn 2p shell and out of the cell, while the valence electrons relax, without spin, and the atoms and the other core electrons are held. That cost less the 1s level's depth is set against its mean over eight O, or two atoms of that metal, drawn at random from the perfect cell, and the difference is added to the initial-state shift. A defect's cell is aligned with the perfect one on the levels of the half of the atoms that lie furthest from the defect. The atoms described are any hydroxyl's O, the nearest metal to any H on metal and, where electrons are trapped, the nearby metal or pair of metals whose spheres gain most s electrons in r²SCAN. Beside an H, those must also match the metals that hold the electrons in our DFT code. If that leaves no O or no metal, the most changed one is added, which is that within 4 Å whose 1s level the defect moves most, up or down. In, Ga and Zn count as bonded to O within 2.65, 2.35 and 2.5 Å, and to H within 2.45, 2.2 and 2.25, and H to O within 1.3.", "film's_making": "The film is modelled by 7 cubic, periodic and stoichiometric cells of 150 atoms, with no surface and no hydrogen of their own. A learned potential cooled each from a melt, at 30 K/ps from 1,900 to 700 K, at no pressure. Most compositions were cooled more slowly, but those like this one then tend to crystallise. 1 more of this film's cells was dropped for beginning to crystallise. r²SCAN relaxed the cells to zero pressure, though a cube keeps a shear stress of about 1 GPa, and aged them: it put a vacancy (neutral, and +2) or a proton at each O, or a hydride beside each metal atom, relaxed, undid that and relaxed again, and kept any form that was over 0.04 eV lower with no O–O or metal–metal bond. A wider search can still find lower ones. A sputtered or ALD film isn't made so, and its structure may differ.", "known_errors": "An initial-state shift can have the wrong sign beside a defect: in our first 450 or so defects, r²SCAN's hole added 0.4 to 1.0 eV at a hydroxyl, and took 0.3 to 1.0 eV from a metal with trapped electrons, 0.2 ± 0.1 from a hydride's metal and 0.1 ± 0.2 from an O beside a vacancy. Beside a charged defect that was alone, with no free carriers, the shifts would be roughly 0.2 eV higher for each positive charge and lower for each negative one, which can be 100% of them, and that isn't added. The few drawn atoms leave the zero of the shifts with a hole unsure by about 0.04 eV, or 8% of a shift of 0.5 eV. In five defects' cells, a cutoff of 600 eV or four k-points moved r²SCAN's shifts by at most 0.01 eV, or 2% of their mean size. Between gases, such shifts were within about 5% of those of PySCF with all electrons, though each metal had only two or three gases. No larger cell was tried, and no second code has repeated a film.", "lab_check": "Against hydroxyls' measured O 1s shifts in eight crystalline hydroxides and oxyhydroxides, r²SCAN's were 14% (0.16 eV) off on average, mostly too small, which passes our bar of 25%. LAK's and HSE06's were 12% off. In amorphous InGaZnO₄, ZnGa₂O₄ and ZnAl₂O₄, seven separations of O 1s from a metal's line, less the same in that metal's own oxide, were 92% (0.23 eV) off in r²SCAN, which misses that bar, though the sources themselves scatter by 0.1 to 0.3 eV. The shifts of metal–metal bonds in GaSe and InSe had the right sign and were 33% too small, but are too few for a test. No shift at a vacancy or a hydride was checked.", "series": "XPS shifts: added H atoms in amorphous Ga–Zn oxide (Ga:Zn = 1:5)", "cell": {"name": "cell 7, site 113", "atoms_with_no_defect": "Ga12 Zn60 O78", "side_Å": 12.29, "film's_density_g/cm³": 5.27}, "charge": "−1", "hydrogen_is": "H on metal", "atoms_within_4_Å_of_the_defect_or_described_below,_by_their_numbers_in_this_cell,_xyz_in_Å": "H 150: 0.00 0.00 0.00; Zn 70: -0.12 1.46 -0.74; Zn 39: -1.15 -0.92 -0.84; Zn 54: -0.35 -1.45 1.94; Zn 49: 2.17 0.43 1.05; O 113: -1.66 -0.02 1.94; O 127: 1.74 1.90 -0.20; O 79: 0.23 -1.55 -2.14; O 105: -1.25 -2.40 0.40; O 114: 1.56 -0.98 2.29; O 86: -1.65 2.47 -0.10; Zn 27: -2.79 0.84 0.70; O 117: -2.83 0.08 -1.12; Zn 46: 2.01 -1.89 -1.35; O 94: 0.32 1.57 -2.64; O 93: 3.02 -0.93 -0.02; Zn 55: 0.49 -0.16 -3.49; Zn 18: 2.21 2.10 -2.08; Zn 12: -0.71 3.43 1.31; Zn 62: -0.09 -3.89 -0.17; Zn 24: -1.52 1.17 3.41", "about_this_form": ["The perfect film here is a lower form of the cell, to which the search for this defect led, though the drawn atoms are the first form's.", "This form came from a search for H on metal, which usually isn't the lowest at this charge: in r²SCAN a hydroxyl beside a metal–metal bond is often lower."], "atoms": [{"line": "O 1s of atom 113", "is": "the most changed O within 4 Å", "neighbours_(and_how_many_O_each_metal_has)": "Zn at 1.89 Å (4 O), Zn at 1.89 Å (4 O), Zn at 1.94 Å (4 O)", "from_the_defect_Å": 2.55, "in_the_perfect_film": "Zn at 1.98 Å (4 O), Zn at 2.10 Å (5 O), Zn at 2.11 Å (5 O), Zn at 2.14 Å (4 O), Zn at 2.37 Å (4 O)", "moved_from_there_Å": 1.09, "initial-state_shift_in_r²SCAN_eV": -0.99, "of_which_the_change_from_the_perfect_film_eV": -0.81, "shift_with_the_hole_eV": {"r²SCAN": -1.03, "LAK": -1.03, "HSE06": -1.07}}, {"line": "Zn 2p of atom 70", "is": "the nearest metal to an H on metal", "neighbours": "O at 1.94, 1.95 and 1.98 Å; H at 1.64 Å; nearest metal Zn at 2.59 Å", "from_the_defect_Å": 1.64, "in_the_perfect_film": "O at 1.95, 2.05, 2.05, 2.11 and 2.30 Å; nearest metal Zn at 2.59 Å", "moved_from_there_Å": 0.3, "initial-state_shift_in_r²SCAN_eV": 0.54, "of_which_the_change_from_the_perfect_film_eV": 0.47, "shift_with_the_hole_eV": {"r²SCAN": 0.17, "LAK": 0.1, "HSE06": 0.15}}], "other_atoms_within_4_Å": {"columns": "the atom (and its neighbours), its distance from the defect in Å, its initial-state shift in r²SCAN, and the change in that from the perfect film, in eV", "rows": ["Zn 39 (3 O and 1 H, was 4 O) 1.70 0.52 -0.02", "Zn 54 (4 O, was 5 O) 2.44 -0.16 0.13", "Zn 49 (4 O) 2.45 -0.32 0.23", "O 127 (Zn4) 2.58 -0.10 -0.06", "O 79 (Zn4) 2.66 0.04 0.23", "O 105 (Zn4) 2.74 -0.22 -0.27", "O 114 (Zn4) 2.94 -0.48 0.13", "O 86 (GaZn3) 2.97 0.33 0.27", "Zn 27 (4 O) 2.99 -0.33 -0.39", "O 117 (Zn4) 3.04 0.13 -0.05", "Zn 46 (4 O) 3.07 -0.02 0.29", "O 94 (Zn4) 3.08 0.15 0.18", "O 93 (Zn4) 3.16 -0.66 0.27", "Zn 55 (4 O) 3.53 -0.16 0.03", "Zn 18 (4 O) 3.69 -0.01 0.02", "Zn 12 (4 O) 3.74 0.10 -0.02", "Zn 62 (4 O) 3.90 -0.26 -0.13", "Zn 24 (4 O) 3.91 -0.32 -0.54"]}, "initial-state_shifts_in_r²SCAN_of_the_cell's_78_O": {"mean_change_from_the_perfect_film_of_the_9_within_4_Å_eV": -0.01, "greatest_eV": {"here": 0.87, "at_the_same_sites_in_the_perfect_film": 0.97}, "number_over_+0.8_eV": {"here": 1, "at_the_same_sites_in_the_perfect_film": 1}}, "rough_addition_to_the_shifts_beside_the_defect_if_it_were_alone,_with_no_background_or_free_carriers,_as_a_point_charge_in_the_film's_calculated_static_permittivity_eV": -0.25, "mean_seconds_for_one_hole_on_16_vCPUs,_with_the_last_two_starting_from_r²SCAN's_orbitals": {"the start in PBEsol": 216, "r²SCAN": 257, "LAK": 320, "HSE06": 2633}, "run_times": ["r²SCAN ground state, with core levels and field gradients, in VASP, 2 runs (150 to 151 atoms): 404 to 504 s each on 16 vCPUs (AMD EPYC).", "single points with a core hole in r²SCAN, then LAK, then HSE06, in VASP, 2 runs (151 atoms): 3,023 to 3,833 s each on 16 vCPUs (AMD EPYC).", "LAK ground state, with core levels and field gradients, in VASP (151 atoms): 424 s on 16 vCPUs (Intel Xeon).", "HSE06 ground state, with core levels and field gradients, in VASP (151 atoms): 2,111 s on 16 vCPUs (Intel Xeon)."]}